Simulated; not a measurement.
{"formula": "Sc2MnIr3", "space_group": "P6_3/mmc", "property": "orbital make-up of the electronic states", "method": {"name": "r²SCAN, with Löwdin's projections of the states", "program": "our DFT code", "known_error": "In our tests on 61 crystals, our DFT code and VASP agreed within 0.05 eV on a centre and 1 point on a share nine times in ten, but another choice of orbitals often changes a share by 10 to 60% of itself, and typically moves a centre by 0.1 eV, or by 0.3 for an early metal's d and 0.7 for a metal's p."}, "notes": ["Our DFT code projects the states on free atoms' orbitals, made orthogonal by Löwdin's method, and our own script averages over energy, so counts and shares are approximate.", "A shell's centre is the mean energy of the middle 80% of its filled states, over all its element's atoms, and its marks are the means around their 10% and 90% points. Its count includes its share of the bonds, so a formally empty shell has one too.", "Energies are from the Fermi level, and states are counted down to −12 eV, or −17 for Sc 3d. A shell may have gaps between its marks, so its centre is a mean and needn't be a level. Weight in a distant band can pull a mark far out, and the centre too.", "Densities of states are of both spins, and are converged to about 5%, except beside narrow peaks and in dips. Those at the Fermi level are averaged over about 0.1 eV, so beside a steep edge they take in its tail.", "The rest of the states lies in shells that aren't named, such as most elements' outer s, or in no orbital, as between the atoms. Most metals' empty p shells aren't projected on, so their neighbours' counts and shares take in part of that weight.", "The d shell of Sc is wide enough to take in part of the neighbours' states, so its weight in the filled states and at the Fermi level can be too high.", "These states are calculated without spin–orbit coupling, which would split Ir 5d.", "The remaining notes are on the crystal's structure and ground state.", "r²SCAN can give a metal moments that are too large, or that the real one lacks, and can choose the wrong order."], "caution": "The crystal's structure or ground state is in some doubt; see the notes after the results.", "values": {"filled_shells": {"Sc 3d": {"electrons_per_atom": 1.8, "centre_eV": -2.36, "lower_mark_eV": -5.0, "upper_mark_eV": -0.3}, "Mn 3d": {"electrons_per_atom": 5.6, "centre_eV": -2.78, "lower_mark_eV": -4.8, "upper_mark_eV": -0.7}, "Ir 5d": {"electrons_per_atom": 8.0, "centre_eV": -3.18, "lower_mark_eV": -5.3, "upper_mark_eV": -0.8}}, "states_at_the_fermi_level_per_eV_per_atom": 0.65, "mean_states_per_eV_per_atom_in_ranges_from_the_fermi_level": {"−1.5 to 0 eV": 0.9, "−0.3 to 0 eV": 0.91, "0 to 0.3 eV": 0.54, "0 to 1.5 eV": 0.73}, "shares_at_the_fermi_level_percent": {"Ir 5d": 43, "Sc 3d": 28, "Mn 3d": 13, "the rest": 16}, "states_at_the_fermi_level_per_eV_per_atom_of_its_element": {"Sc 3d": 0.54, "Mn 3d": 0.52, "Ir 5d": 0.55}}, "structure": {"cell": {"a": 5.317, "c": 7.966}, "sites": [["Sc", "4f", "1/3", "2/3", 0.064], ["Mn", "2a", 0, 0, 0], ["Ir", "6h", 0.8295, 0.659, 0.25]], "relaxed_in": "r²SCAN", "starting_structure": "a calculated one from the Open Quantum Materials Database"}, "ground_state": {"method": "r²SCAN", "program": "our DFT code", "energy_above_hull_meV_per_atom": 74, "magnetic_order": "antiferromagnetic"}, "notes_on_the_results": {"notes": ["Within 1.5 eV of the Fermi level the density of states, per eV and atom and averaged over about 0.1 eV, is highest (1.02) at +1.35 eV. Within 1.5 eV of the Fermi level it is lowest (0.53) at +0.15 eV.", "The remaining notes are on the crystal's structure and ground state.", "A non-collinear magnetic order, of which none was calculated, is likely to be lower.", "In its magnetic order, a distortion shifts atoms by up to 0.02 Å, which is averaged out in the structure that is given."]}, "run_times": {"this_property": ["Our DFT code, r²SCAN single point with density of states (24 atoms, 7×7×7 k-mesh, 13×13×13 k-mesh for the density of states, spin-polarised): 7.5 min on 16 vCPUs (AMD EPYC)."]}}